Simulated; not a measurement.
{"subject": "Diffusion of one Sn adatom on monolayer 1T-PtSe₂", "series": ["Adatoms on monolayer 1T-PtSe₂, in which the adatom changes", "Sn adatoms on free-standing monolayers, in which the monolayer changes"], "substrate": "The cell has Pt₁₆Se₃₂ and one adatom, in 14.74 × 14.74 Å at 60°, and is 18.2 Å high. The sheet is free-standing, with no atom held, and its unstrained r²SCAN+rVV10 lattice constant is 3.684 Å. The clean slab was relaxed in each semilocal method, also from one random shake, which found nothing lower by over 0.02 eV.", "method": {"r²SCAN+rVV10": "Plane-wave PAW in the DFT code, with a cutoff of 570 eV (the middle of a smooth one), 2 × 2 k-points centred on Γ, Gaussian smearing of 0.01 eV extrapolated to zero, and a dipole correction. Spin is collinear, with a free moment. Each site and saddle is converged to 0.03 eV/Å on DFT's own forces, and each saddle's DFT curvature along its path is negative or nearly zero, unless a doubt says otherwise. Forces had an SCF tolerance of 1e-6 eV an atom, which is looser than the default. Each energy had the default, and the program's search for lower electronic states.", "rev-vdW-DF2": "Converged in the same way at its own lattice constant (+0.9%), with a cutoff of 420 eV. Its points began at r²SCAN+rVV10's, and it had no search of its own for other sites or paths.", "PBEsol": "Converged in the same way at its own lattice constant (+0.4%), with a cutoff of 420 eV. Its points began at r²SCAN+rVV10's, and it had no search of its own for other sites or paths.", "HSE06+D3(BJ)": "Single points on r²SCAN+rVV10's structures, at 420 eV, with the search for lower electronic states. D3 has its published weights, under which its coefficients can jump along a path, so the barriers are HSE06's without it. Only each route's highest saddle was repeated.", "search": "The learned potential PET-MAD-S v1.6.0 and then PET-OMat-S v1.0.0, corrected to this case's 52 r²SCAN+rVV10 points, proposed the structures. From 8 unlike places it found 3 sites and traced 5 paths between sites. Exchange with the surface's atoms isn't covered. Every energy here is DFT's, but which sites a saddle joins, and the stability of each point in other directions, rest on that corrected potential.", "left_out": "The energies have no zero-point or thermal part, and no spin–orbit coupling. The cell is neutral, and the surface has no defects but those named."}, "known_errors": ["Against 87 measured barriers on flat faces, mostly of metals, r²SCAN+rVV10's median error is 26% (0.08 eV), more often too high than too low, which misses our mark of 20%. Between cases that share an adatom or a substrate and differ by over 0.1 eV, it has the right order in 169 of 186 pairs, with a mean error of 47% of the mean difference. The measurements have errors too, and those of different laboratories sometimes differ severalfold. Only 9 of them aren't on metals (Ge(001), Si(001), TiO2(110), graphene), and there the median error is 31% (0.09 eV), or 26% in PBEsol.", "Against 26 measured adsorption energies of metal atoms, nearly all on metals, r²SCAN+rVV10's median error is 26% (0.53 eV; always guessing the measured median gives 15%), and it binds too strongly in 21. That misses our mark of 10%.", "A harder search from other starts, begun on another potential, was made for 10 random cases of this sort. It changed 1 of 8 barriers by over 0.03 eV (+0.03 eV), and 1 more had a value in only one of the searches. Rearranged structures are only met by chance, and it met one over 0.1 eV below the usual search's lowest in none of those cases. In one its lowest site was 0.4 eV (15%) higher.", "In 5 random cases on sheets, a wider cell changed barriers by a mean of 0.01 eV (2% of their mean size) and at most 0.02 eV, and adsorption energies by a mean of 0.03 eV (1% of their mean size) and at most 0.08 eV. In 1 case the larger cell gave no barrier."], "meanings": "An adsorption energy is from the clean slab and the free atom, and is negative where the atom binds. A barrier for hopping is the highest saddle on the lowest route that was found from the adatom's lowest site to a copy of it, less that site's energy. A structure counts as rearranged, and not as a site, if an atom of the slab has left its place, or if the adatom lies over 2 Å below where it would touch the slab from above (by covalent radii).", "doubts": ["Some of these results are doubtful; see the notes after them."], "energies_eV": {"barrier for hopping, in the easiest direction": {"r²SCAN+rVV10": 0.089, "rev-vdW-DF2": 0.161, "PBEsol": 0.202}, "adsorption energy": {"r²SCAN+rVV10": -1.658, "rev-vdW-DF2": -1.839, "PBEsol": -1.983, "HSE06+D3(BJ)": -1.635}}, "not_found": ["HSE06 has no barrier for hopping in the easiest direction, as it puts the saddle's structure 0.034 eV below the site's."], "agreement_between_methods": ["The barrier for hopping spans 0.113 eV among these 3 methods, or 75% of their mean size.", "The adsorption energy spans 0.348 eV among these 4 methods, or 20% of their mean size.", "They agree on the sign of each energy that more than one of them gives."], "rates_per_second": {"about": "At 25, 100, 250 and 400 °C, for crossing one copy of that saddle from the site that its barrier counts from, by transition-state theory with no tunnelling or recrossing. Every method takes r²SCAN+rVV10's prefactors, which treat the adatom alone, on a held slab, as a quantum harmonic oscillator. The prefactors haven't been checked against measurements, and an error of 0.1 eV in a barrier changes a rate 49-fold at 25 °C and 5.6-fold at 400 °C.", "hopping, in the easiest direction": {"prefactor": "1.9e12, 1.9e12, 1.9e12, 1.9e12 (from vibrations of 2.0, 2.0 and 3.5 THz at the site, and 2.2 and 3.3 THz across the saddle)", "note": "The barrier is under 3 kT from 100 °C in r²SCAN+rVV10, and from 400 °C in rev-vdW-DF2. The motion is then no longer by separate hops, and the rate is only a scale.", "r²SCAN+rVV10": "6.0e10, 1.2e11, 2.7e11, 4.1e11", "rev-vdW-DF2": "3.7e9, 1.3e10, 5.4e10, 1.2e11", "PBEsol": "7.4e8, 3.6e9, 2.2e10, 5.9e10", "fastest_over_slowest": "81, 34, 12, 7"}}, "routes_in_r²SCAN+rVV10": {"barrier for hopping, in the easiest direction": "Routes of this height span the whole plane. On the corrected potential one of them has 2 moves, of 2.1 and 2.1 Å, and advances by (1.8, 3.2) Å."}, "sites_and_saddles_in_r²SCAN+rVV10": {"lowest site": {"place": "the site above Pt", "nearest_neighbours_A": "1 Se at 2.76, 1 Se at 2.77, 1 Se at 2.79, 1 Pt at 3.04", "height_over_the_clean_slab's_outermost_atom_A": 1.8, "most_displaced_atom_of_the_slab": "Se, by 0.12 Å", "adatom's_Bader_charge_e": 0.78, "adatom's_Hirshfeld_moment_muB": 0.11, "cell's_moment_muB": 0.5, "highest_filled_and_lowest_empty_level_at_the_sampled_k_points_from_the_vacuum_eV": {"HSE06+D3(BJ)": [-4.3, -4.13]}, "atoms_around_the_adatom_A": "Sn 0.00 0.00 0.00; Se 1.90 1.08 -1.70; Se -1.90 1.08 -1.70; Se 0.00 -2.21 -1.70; Pt 0.00 -0.02 -3.04; Se 0.00 4.28 -1.80; Se 3.72 -2.16 -1.81; Se -3.72 -2.16 -1.81"}, "saddle of the hop": {"energy_over_the_lowest_site_eV": 0.089, "place": "0.5 Å from the site above a chalcogen of the lower plane", "nearest_neighbours_A": "1 Se at 2.75, 1 Se at 2.76", "height_over_the_clean_slab's_outermost_atom_A": 2.07, "most_displaced_atom_of_the_slab": "Se, by 0.10 Å", "adatom's_Bader_charge_e": 0.6, "adatom's_Hirshfeld_moment_muB": 0.6, "cell's_moment_muB": 1.5, "highest_filled_and_lowest_empty_level_at_the_sampled_k_points_from_the_vacuum_eV": {"HSE06+D3(BJ)": [-4.48, -4.25]}, "adatom's_rough_share_of_the_motion_along_the_path": 0.92, "atoms_around_the_adatom_A": "Sn 0.00 0.00 0.00; Se -1.76 -0.53 -2.04; Se 1.81 -0.52 -2.01; Se 0.03 2.60 -2.03; Pt 0.04 -1.63 -3.39; Pt -1.80 1.58 -3.40; Pt 1.88 1.58 -3.38"}, "other site 1": {"energy_over_the_lowest_site_eV": 0.039, "place": "the site above a chalcogen of the lower plane", "nearest_neighbours_A": "2 Se at 2.79, 1 Se at 2.80", "height_over_the_clean_slab's_outermost_atom_A": 1.98, "most_displaced_atom_of_the_slab": "Se, by 0.17 Å", "adatom's_Bader_charge_e": 0.75, "adatom's_Hirshfeld_moment_muB": 0.0, "highest_filled_and_lowest_empty_level_at_the_sampled_k_points_from_the_vacuum_eV": {"r²SCAN+rVV10": [-4.57, -4.41]}, "atoms_around_the_adatom_A": "Sn 0.00 0.00 0.00; Se -1.80 -0.99 -1.89; Se 1.80 -0.99 -1.89; Se 0.00 2.10 -1.84; Pt 0.00 -2.07 -3.27; Pt -1.84 1.13 -3.25; Pt 1.85 1.13 -3.25"}}, "clean_surface": {"band_edges_on_a_Γ_centred_3x3_mesh_from_the_vacuum_eV": {"r²SCAN+rVV10": [-5.95, -4.36], "HSE06+D3(BJ)": [-6.08, -4.12]}, "the_same_at_the_k_points_of_the_adatom's_runs,_which_can_miss_the_edges": {"r²SCAN+rVV10": [-5.95, -4.35], "HSE06+D3(BJ)": [-6.08, -4.12]}}, "free_atom": {"moment_muB": {"r²SCAN+rVV10": 2.0, "rev-vdW-DF2": 2.0, "PBEsol": 2.0, "HSE06+D3(BJ)": 2.0}, "has_fractional_occupations_in": ["rev-vdW-DF2", "PBEsol"]}, "notes_on_the_results": {"doubts": ["In r²SCAN+rVV10 the lowest site and saddle of the hop have partly filled or nearly touching levels, so the energy and moment there may depend on the cell and the k-mesh, and no polaron was sought.", "In HSE06+D3(BJ) the spin differs between a site and its saddle. The barrier assumes that it changes freely, and a crossing of the two states elsewhere on the path could lie higher."]}, "run_times": ["r²SCAN+rVV10 scan of a sheet's lattice constant in the DFT code (3 atoms): 21 s on 8 vCPUs (AMD EPYC).", "r²SCAN+rVV10 relaxation of a clean slab (48 atoms): 189 s on 16 vCPUs (AMD EPYC).", "search for sites and paths on the learned potential PET-MAD-S v1.6.0 (49 atoms): 49 s on 8 vCPUs (Intel Xeon).", "r²SCAN+rVV10 single points that steer the search in the DFT code, 6 runs (49 atoms): 13 to 37 s each on one H100.", "search for sites and paths on the learned potential PET-OMat-S v1.0.0, corrected to the DFT points so far, 4 runs (49 atoms): 73 to 164 s each on 8 vCPUs (AMD EPYC, Intel Xeon).", "r²SCAN+rVV10 points that settle a minimum, and its search for lower states, in the DFT code, 2 runs (49 atoms): 67 to 84 s each on one H100.", "r²SCAN+rVV10 points that settle a saddle, and its search for lower states, in the DFT code, 3 runs (49 atoms): 73 to 208 s each on one H100.", "r²SCAN+rVV10 single point of a clean slab, with the search for lower states, in the DFT code (48 atoms): 529 s on 16 vCPUs (Intel Xeon).", "r²SCAN+rVV10 states of a free atom in the DFT code (1 atoms): 113 s on 8 vCPUs (AMD EPYC).", "r²SCAN+rVV10 single point of a clean slab, for its band edges, in the DFT code (48 atoms): 19 s on 32 vCPUs (Intel Xeon).", "r²SCAN+rVV10 single points for the adatom's vibrations in the DFT code, 2 runs (49 atoms): 32 to 48 s each on one H100.", "rev-vdW-DF2 scan of a sheet's lattice constant in the DFT code (3 atoms): 20 s on 8 vCPUs (AMD EPYC).", "rev-vdW-DF2 relaxation of a clean slab, 2 runs (48 atoms): 35 to 145 s each on 16 vCPUs (Intel Xeon, Intel Xeon Platinum 8488C).", "rev-vdW-DF2 single point of a clean slab, with the search for lower states, in the DFT code (48 atoms): 95 s on 16 vCPUs (Intel Xeon).", "rev-vdW-DF2 states of a free atom in the DFT code (1 atoms): 54 s on 8 vCPUs (AMD EPYC).", "rev-vdW-DF2 points that settle a minimum, and its search for lower states, in the DFT code, 2 runs (49 atoms): 28 to 34 s each on one H100.", "rev-vdW-DF2 points that settle a saddle, and its search for lower states, in the DFT code (49 atoms): 86 s on one H100.", "PBEsol scan of a sheet's lattice constant in the DFT code (3 atoms): 13 s on 8 vCPUs (AMD EPYC).", "PBEsol relaxation of a clean slab, 2 runs (48 atoms): 21 to 378 s each on 16 vCPUs (AMD EPYC, Intel Xeon).", "PBEsol single point of a clean slab, with the search for lower states, in the DFT code (48 atoms): 104 s on 16 vCPUs (Intel Xeon).", "PBEsol states of a free atom in the DFT code (1 atoms): 70 s on 8 vCPUs (AMD EPYC).", "PBEsol points that settle a minimum, and its search for lower states, in the DFT code, 2 runs (49 atoms): 25 to 35 s each on one H100.", "PBEsol points that settle a saddle, and its search for lower states, in the DFT code (49 atoms): 38 s on one H100.", "HSE06+D3(BJ) single point of a clean slab, with the search for lower states, in the DFT code (48 atoms): 36 s on one H100.", "HSE06+D3(BJ) states of a free atom in the DFT code (1 atoms): 107 s on 8 vCPUs (AMD EPYC).", "HSE06+D3(BJ) single point of a clean slab, for its band edges, in the DFT code (48 atoms): 9 s on one H100.", "HSE06+D3(BJ) single points, with the search for lower states, in the DFT code (49 atoms): 119 s on one H100."]}